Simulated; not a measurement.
{"material": "an amorphous solid of 80.0% TeO₂, 5.0% Li₂O, 15.0% Nb₂O₅ by moles", "nominal_atomic_percent": {"Li": 2.78, "Nb": 8.33, "O": 66.67, "Te": 22.22}, "how_its_cells_were_made": "The learned potential PET-MAD-S 1.6 cooled 6 melts of about 100 atoms (starting temperature 4000 to 4400 K) at 110 to 120 K/ps, with its pressure corrected to DFT's, to 45% of their starting temperature, and then to 300 K in a few ps. VASP, in r²SCAN+rVV10 without spin, then relaxed each glass's atoms and volume at 0 K. Springs kept the hot anions from pairing. So fast a quench leaves more disorder than a real glass has, and the composition may really crystallise or unmix.", "cell": "Number 2 of 6. One cell's values scatter about the glass's.", "atoms_in_the_cell": {"Li": 2, "Nb": 8, "O": 67, "Te": 23}, "structure": {"method": "A learned potential's quench, last relaxed in r²SCAN+rVV10 by our DFT code.", "cubic_cell_side_angstrom": 11.518, "positions_angstrom": {"Li": [[3.51, 2.75, 7.06], [10.04, 2.67, 11.3]], "Nb": [[6.04, 4.22, 8.14], [0.85, 10.01, 9.34], [8.63, 8.07, 10.68], [5.58, 3.49, 4.72], [1.48, 9.93, 4.62], [9.69, 5.14, 9.7], [6.59, 1.28, 2.15], [0.6, 3.5, 1.81]], "O": [[10.26, 3.45, 1.61], [8.32, 5.37, 1.62], [7.69, 10.56, 7.48], [4.76, 3.89, 2.96], [5.07, 2.37, 8.32], [4.39, 7.52, 6.85], [10.28, 6.72, 10.56], [1.57, 9.3, 10.99], [8.61, 3.96, 10.94], [2.64, 4.42, 10.43], [8.67, 1.0, 2.34], [2.47, 2.75, 1.99], [0.64, 3.9, 3.72], [9.4, 8.37, 0.87], [4.16, 4.71, 7.68], [7.86, 6.24, 10.36], [10.94, 3.91, 9.85], [2.19, 10.87, 3.02], [0.95, 5.12, 1.11], [0.67, 2.34, 0.07], [11.45, 10.45, 1.33], [8.81, 1.28, 7.1], [4.28, 6.79, 10.55], [10.87, 10.16, 8.0], [8.54, 11.17, 4.87], [8.39, 6.46, 5.95], [1.01, 8.14, 5.52], [6.62, 3.63, 6.42], [6.93, 2.98, 1.28], [0.88, 0.33, 9.78], [7.18, 1.09, 9.2], [11.15, 3.93, 6.45], [2.49, 9.96, 8.37], [0.32, 1.3, 2.47], [3.09, 7.16, 3.79], [10.1, 5.81, 7.8], [8.28, 4.21, 8.3], [0.5, 7.99, 8.62], [6.74, 8.07, 0.1], [3.52, 5.5, 1.32], [4.44, 2.35, 5.41], [4.74, 5.32, 5.15], [6.36, 10.95, 2.96], [6.15, 3.95, 10.0], [7.27, 4.91, 4.01], [2.27, 3.95, 5.99], [4.62, 11.34, 9.37], [8.97, 8.18, 8.72], [4.72, 1.41, 1.8], [8.12, 10.03, 10.41], [10.65, 9.4, 10.52], [9.75, 5.28, 3.75], [6.94, 0.26, 0.5], [2.91, 10.32, 5.7], [0.19, 10.99, 5.14], [6.73, 2.1, 3.92], [4.25, 8.19, 1.43], [9.47, 0.9, 11.01], [10.14, 7.72, 4.27], [10.11, 2.05, 4.52], [5.81, 8.59, 9.09], [0.82, 8.63, 3.01], [2.57, 1.14, 7.61], [3.2, 1.76, 10.69], [5.76, 8.24, 3.77], [6.42, 6.09, 8.02], [6.0, 10.24, 5.59]], "Te": [[6.18, 7.86, 7.43], [0.79, 2.93, 5.36], [5.1, 10.0, 3.95], [7.07, 4.86, 0.07], [4.58, 6.82, 2.75], [1.58, 2.26, 9.92], [8.71, 11.08, 0.48], [9.16, 4.59, 6.61], [8.39, 6.65, 4.06], [7.3, 0.37, 6.09], [10.5, 8.27, 7.56], [9.96, 0.41, 3.71], [3.38, 5.82, 6.32], [0.42, 7.11, 4.03], [2.5, 6.02, 11.3], [8.68, 3.89, 2.81], [8.76, 0.17, 8.71], [5.0, 8.5, 11.03], [5.38, 1.44, 9.95], [11.47, 8.64, 0.53], [1.44, 0.17, 1.5], [4.13, 3.24, 1.31], [3.68, 11.2, 7.52]]}}, "density": {"method": "The volume that VASP's r²SCAN+rVV10 gave after the learned potential's quench.", "known_error": "It was 4% from the measured density (root mean square) in 45 oxide glasses and dense films.", "g_per_cm3": 5.18}, "thermal_conductivity": {"method": "Calculated by the harmonic theory of Allen and Feldman, in r²SCAN+rVV10 without spin, by our plane-wave PAW DFT code. That relaxed the cell's atoms again at its volume, to 0.003 eV/Å, and found its force constants by perturbation theory, at 500 eV and Γ. They were interpolated to 4×4×4 wavevectors, with the long-ranged forces of the Born charges. A mode's diffusivity sums its couplings to the others by the heat flux, and we gave that sum's delta function a Gaussian's standard deviation of 0.99 meV, which is four spacings of the lower half of the modes. The modes have Bose–Einstein statistics, and the structure is frozen at every temperature. Anharmonicity, the long free paths of sound waves, any electrons' heat and a film's interfaces are left out.", "known_error": "It usually reads low, and it failed its check on films. For about 55 bulk oxide glasses at room temperature, it gave a median 0.8 of the measured value, and 0.65 to 1.1 for eight in ten. About a quarter of those were measured as diffusivities, which we multiplied by our own heat capacities. For 19 oxide and nitride films the median was 0.8 too, but that range was 0.5 to 1.6, and it predicted the changes between one laboratory's films no better than assuming none. In–Zn and In–Ga–Zn oxides read 0.45 to 0.75, and no oxide of Hf or Zr could be checked. Other temperatures are nearly unchecked, and the cold values can be much lower still, as Si₃N₄'s was at 100 K.", "at_300_k_w_per_m_k": 0.531, "along_x_y_and_z_at_300_k_w_per_m_k": [0.534, 0.465, 0.596], "by_temperature_w_per_m_k": {"100 K": 0.287, "150 K": 0.38, "200 K": 0.447, "250 K": 0.496, "300 K": 0.531, "400 K": 0.578, "500 K": 0.604, "600 K": 0.62}}, "dielectric_response": {"method": "Perturbation theory in r²SCAN+rVV10 by our DFT code, on a shifted 2×2×2 mesh, with the ions' part from the harmonic modes at Γ. One soft mode can dominate that part in a cell.", "known_error": "These weren't themselves checked against measurements. In 356 oxide cells both constants were a median 2% above those of a method in VASP, whose static constant erred by about 25% against measured oxides. That one was 1.6 to 1.8 times too high for five of nine films with much La or Zr, and only 0.4 to 0.6 of the four highest measured constants, those of Nb₂O₅, SrTa₂O₆, LaLuO₃ and a bismuth borate.", "electronic_dielectric_constant": 4.5, "static_dielectric_constant": 25.1, "mean_born_charges_e": {"Li": 1.15, "Nb": 5.97, "O": -2.26, "Te": 4.4}}, "run_times": ["r²SCAN+rVV10 relaxation, perturbation theory with a field and Allen–Feldman sums in our DFT code (100 atoms): 800 s on 16 vCPUs (AMD EPYC)."]}